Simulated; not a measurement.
{"what": "The passage of one Mo atom through monolayer 1H-MoSe₂ with a vacancy of one Mo and all its six Se neighbours.", "series": ["Metals through monolayer 1H-MoSe₂ with a vacancy of one Mo and all its six Se neighbours (the metal changes)", "Mo through openings in monolayer 1H-MoSe₂ (the opening changes)"], "method": "Plane-wave PAW DFT in our DFT code, with a smooth cutoff about 450 eV, Gaussian smearing of 0.01 eV, a dipole correction and a search for lower electronic states at each minimum and top. Structures, and every value that names no other method, are from r²SCAN+rVV10 on Γ alone, at its own lattice constant. The values of HSE06+rVV10, rev-vdW-DF2, RPBE are single points at those structures, and not their own minima or saddles. HSE06's rVV10 has our DFT code's own fitted damping. RPBE has no dispersion. Each value under energies includes the change that r²SCAN+rVV10 gave on a Γ-centred 3×3 k-mesh. The periodic cell is neutral, with one guest, and the sheet free-standing, with no substrate, metal film or field. Energies are static, with no zero-point or thermal terms, and with collinear spin and no spin–orbit coupling.", "search": "The learned potential PET-MAD-S 1.6 proposed the structures: it dropped the atom on up to ten spots of each face (or of one, where they're alike) and put it at 16 random places in the sheet, all within 3.9 Å of the defect's middle, and relaxed 13 ways through, of which 3 had their minima relaxed in DFT. The minima and tops given here were then relaxed in r²SCAN+rVV10, with every atom free and the cell fixed, the tops by a climbing elastic band. The atom was also dropped into the widest channel in r²SCAN+rVV10 itself. The path is the lowest over all those hops, which may be joined through copies by symmetry. Hops that looked far lower than the highest weren't climbed. No path was tried on which the atom stays behind in place of one of the sheet's, so a lower route may exist. The landings and the path were chosen on the coarser k-mesh. In choosing the deepest minimum, one more within 0.15 eV of the lowest was also compared on the finer one.", "lab_check": "The barriers are unchecked, as we found no measured one for a metal's passage through a known opening. Against related measurements, mostly on supported sheets or bulk crystals, r²SCAN+rVV10 missed two of our marks. Taking a top under the free atom's energy plus 0.3 eV as passable, it gave 4 of 5 reported outcomes (3 of them inferred with DFT's help), but not the only one that was blocked, Au at bilayer silica. For K on graphene it gave a binding 46% (0.46 eV) stronger, and a height just over 7% lower, than those on graphite, against marks of 25% and 7%. It met our marks on 6 bond lengths in graphene's holes (1.2% off on average; 4 are EXAFS fits of N-doped carbon powders) and on adatoms' sites and magnetism (5 of 6 right, but not Co's site).", "known_errors": "The search can miss a lower path or minimum. A second one, with other random starts and twice the effort, moved 5 of 58 random cases' barriers by over 0.1 eV: one down by 0.4 eV (53%), and four up by 8 to 14%. Another learned potential led DFT to a barrier over 0.1 eV lower in 2 of 27 (by 4 to 5%), and to such a deeper minimum in 1 of 28 (by 7% of its binding). Cells about twice as large moved 10 barriers by 0.05 eV on average (1.5% of their mean, but 45% of the smallest), and their binding energies by up to 7%, though the cases that depend most on the k-mesh weren't among them. In 4 cases VASP, on the same structures, differed by up to 0.02 eV in the barrier (at most 8%) and up to 0.13 eV in the binding energy (29% of that one).", "definitions": "A minimum counts if the guest has pulled none of the sheet's atoms from its place and lies within 4.7 Å of the defect's axis, or else only where no other was found. A landing is the lowest such one that an atom dropped from that side relaxed into, which can lie within the sheet, or at which the proposed paths stopped at over 2.2 Å from the middle on that side, if the way from there has the same top. A barrier is the path's top over that landing, so it leaves out the energy to get away again afterwards. The binding energy is the free atom's and the empty sheet's, less that of the deepest minimum that counts, which needn't lie on the path. A height is over the sheet's middle plane, as that lies about the atom. The solid metal is bcc Mo.", "empty_sheet": {"cell": "Mo26Se48", "unstrained_lattice_constant_A": 3.304, "faces_are_alike": true, "widest_straight_channel_radius_to_the_nuclei_A": 3.23, "cell_moment_muB": {"r²SCAN+rVV10": 4.0, "HSE06+rVV10": 4.0, "rev-vdW-DF2": 0.01, "RPBE": 4.0}, "highest_filled_and_lowest_empty_level_from_the_upper_vacuum_eV": {"r²SCAN+rVV10": [-5.34, -5.01], "HSE06+rVV10": [-5.64, -4.82]}, "about": "This is the lowest form that was found from starts near the plain cut. One whose atoms have hopped to other sites could be lower.", "largest_move_as_the_opening_relaxed_A": 0.41}, "free_atom_moment_muB": {"r²SCAN+rVV10": 6.0, "HSE06+rVV10": 6.0, "rev-vdW-DF2": 6.0, "RPBE": 6.0}, "outcome": "In r²SCAN+rVV10 the opening holds the atom 5.9 eV more tightly than the perfect sheet does, so getting away costs more than passing. In its deepest minimum the guest has opened a bond of the sheet, and pushed one Se 2.2 Å from its site. That minimum still counts, as each atom keeps at least half of its bonds.", "energies": {"barrier_from_above_eV": {"r²SCAN+rVV10": 0.73, "HSE06+rVV10": 0.62, "rev-vdW-DF2": 0.68, "RPBE": 0.84}, "binding_energy_eV": {"r²SCAN+rVV10": 6.86, "HSE06+rVV10": 6.43, "rev-vdW-DF2": 7.46, "RPBE": 6.79}, "top_over_the_free_atom_eV": {"r²SCAN+rVV10": -5.86, "HSE06+rVV10": -5.29, "rev-vdW-DF2": -6.79, "RPBE": -5.9}, "top_over_the_deepest_minimum_eV": {"r²SCAN+rVV10": 1.0, "HSE06+rVV10": 1.13, "rev-vdW-DF2": 0.67, "RPBE": 0.89}, "deepest_minimum_over_the_solid_metal_eV": {"r²SCAN+rVV10": -0.87}, "top_over_the_solid_metal_eV": {"r²SCAN+rVV10": 0.13}, "deepest_minimum_over_an_adatom_on_the_perfect_sheet_eV": {"r²SCAN+rVV10": -5.89, "HSE06+rVV10": -5.41, "rev-vdW-DF2": -6.35, "RPBE": -6.32}, "top_over_an_adatom_on_the_perfect_sheet_eV": {"r²SCAN+rVV10": -4.89, "HSE06+rVV10": -4.28, "rev-vdW-DF2": -5.68, "RPBE": -5.43}}, "agreement": {"barrier_from_above": "The 4 functionals span 0.22 eV (30% of r²SCAN+rVV10's value), and agree on the sign.", "binding_energy": "The 4 functionals span 1.03 eV (15% of r²SCAN+rVV10's value), and agree on the sign.", "top_over_the_free_atom": "The 4 functionals span 1.50 eV (26% of r²SCAN+rVV10's value), and agree on the sign."}, "rates": {"about": "log₁₀ of the passages a second of an atom at the upper landing, by Arrhenius's law with an assumed, and not calculated, attempt frequency of 10¹³ per second. It leaves out getting away on the far side, and the atom's leaving by easier ways.", "at_100_C": {"r²SCAN+rVV10": 3.1, "HSE06+rVV10": 4.6, "rev-vdW-DF2": 3.8, "RPBE": 1.7, "spread_in_decades": 3.0}, "at_400_C": {"r²SCAN+rVV10": 7.5, "HSE06+rVV10": 8.4, "rev-vdW-DF2": 7.9, "RPBE": 6.7, "spread_in_decades": 1.6}}, "landing_from_above": {"height_A": 0.5, "nearest_neighbours_A": {"Se": [2.56, 2.56, 2.56], "Mo": [2.94, 2.94, 2.94, 2.94, 2.94, 2.94]}, "guest_hirshfeld_moment_muB": 0.0, "guest_bader_charge_e": 0.7, "sheet_bonds_opened": ["Mo–Se from 2.65 to 4.07 Å", "Mo–Se from 2.65 to 4.07 Å", "Mo–Se from 2.65 to 4.07 Å"], "largest_move_of_a_sheet_atom_A": 1.31, "cell_moment_muB": {"r²SCAN+rVV10": 0.0, "HSE06+rVV10": 0.0, "rev-vdW-DF2": 0.0, "RPBE": 0.0}, "highest_filled_and_lowest_empty_level_from_the_upper_vacuum_eV": {"r²SCAN+rVV10": [-5.38, -4.74], "HSE06+rVV10": [-5.65, -4.59]}}, "deepest_minimum": {"height_A": 0.32, "nearest_neighbours_A": {"Se": [2.56, 2.56, 2.58, 2.67], "Mo": [2.64, 2.64, 3.15, 3.15, 3.2, 3.2]}, "guest_hirshfeld_moment_muB": 0.0, "guest_bader_charge_e": 0.79, "sheet_bonds_opened": ["Mo–Se from 2.65 to 3.95 Å", "Mo–Se from 2.65 to 4.53 Å", "Mo–Se from 2.65 to 5.10 Å", "Mo–Se from 2.65 to 3.95 Å"], "largest_move_of_a_sheet_atom_A": 2.24, "cell_moment_muB": {"r²SCAN+rVV10": 2.0, "HSE06+rVV10": 2.0, "rev-vdW-DF2": 2.0, "RPBE": 2.0}, "highest_filled_and_lowest_empty_level_from_the_upper_vacuum_eV": {"r²SCAN+rVV10": [-5.42, -5.0], "HSE06+rVV10": [-5.66, -4.93]}}, "top_of_the_path": {"height_A": 0.36, "nearest_neighbours_A": {"Se": [2.49, 2.51], "Mo": [2.51, 2.67, 2.88]}, "guest_hirshfeld_moment_muB": 0.47, "guest_bader_charge_e": 0.59, "sheet_bonds_opened": ["Mo–Se from 2.65 to 4.27 Å", "Mo–Se from 2.65 to 3.36 Å"], "largest_move_of_a_sheet_atom_A": 1.62, "cell_moment_muB": {"r²SCAN+rVV10": 0.0, "HSE06+rVV10": 0.0, "rev-vdW-DF2": 0.0, "RPBE": 0.0}, "highest_filled_and_lowest_empty_level_from_the_upper_vacuum_eV": {"r²SCAN+rVV10": [-5.44, -5.23], "HSE06+rVV10": [-5.71, -5.22]}, "energy_of_bending_the_sheet_alone_eV": 1.25}, "path": {"about": "From above to below, in r²SCAN+rVV10, without the finer mesh. Energies count from the landing from above, and the images' include the smearing's entropy.", "steps": [{"minimum_eV": 0.0, "height_A": 0.5, "nearest_neighbours_A": {"Se": [2.56, 2.56, 2.56], "Mo": [2.94, 2.94, 2.94, 2.94, 2.94, 2.94]}}, {"hop": "climbed", "top_eV": 0.41, "images_height_A": [0.5, 0.52, 0.53, 0.49, 0.46], "images_eV": [0.0, 0.06, 0.3, 0.41, 0.41], "images_cell_moment_muB": [0, 0, 0, 0, 0]}, {"minimum_eV": 0.41, "height_A": 0.46, "nearest_neighbours_A": {"Se": [2.52, 2.52], "Mo": [2.81, 2.81, 2.94, 2.94, 3.13, 3.13]}}, {"hop": "a copy of another by symmetry", "top_eV": 0.73, "images_height_A": [0.46, 0.36, 0.11, 0.1, 0.13, 0.23, -0.0], "images_eV": [0.41, 0.73, 0.18, 0.52, 0.57, 0.22, -0.11], "images_cell_moment_muB": [0.0, 0.0, 0.0, 0.0, 0.0, 0.0, 0.0], "its_dips_relaxed": [{"minimum_eV": 0.07, "height_A": 0.02, "nearest_neighbours_A": {"Se": [2.36, 2.58, 2.6], "Mo": [2.43, 2.58, 3.17, 3.23]}}]}, {"minimum_eV": -0.11, "height_A": -0.0, "nearest_neighbours_A": {"Se": [2.54, 2.54, 2.73, 2.73], "Mo": [2.58, 2.75, 2.87, 3.2]}}, {"hop": "climbed", "top_eV": 0.73, "images_height_A": [0.0, -0.23, -0.13, -0.1, -0.11, -0.36, -0.46], "images_eV": [-0.11, 0.22, 0.57, 0.52, 0.18, 0.73, 0.41], "images_cell_moment_muB": [0.0, 0.0, 0.0, 0.0, 0.0, 0.0, 0.0], "its_dips_relaxed": [{"minimum_eV": 0.07, "height_A": -0.02, "nearest_neighbours_A": {"Se": [2.36, 2.58, 2.6], "Mo": [2.43, 2.58, 3.17, 3.23]}}]}, {"minimum_eV": 0.41, "height_A": -0.46, "nearest_neighbours_A": {"Se": [2.52, 2.52], "Mo": [2.81, 2.81, 2.94, 2.94, 3.13, 3.13]}}, {"hop": "a copy of another by symmetry", "top_eV": 0.41, "images_height_A": [-0.46, -0.49, -0.53, -0.52, -0.5], "images_eV": [0.41, 0.41, 0.3, 0.06, 0.0], "images_cell_moment_muB": [0, 0, 0, 0, 0]}, {"minimum_eV": 0.0, "height_A": -0.5, "nearest_neighbours_A": {"Se": [2.56, 2.56, 2.56], "Mo": [2.94, 2.94, 2.94, 2.94, 2.94, 2.94]}}], "crosses_this_far_from_the_axis_A": 0.9, "higher_paths_tops_eV": [0.84, 0.99, 1.03, 1.1]}, "structures": {"about": "Cartesian positions in Å, from r²SCAN+rVV10, of the guest and of 24 of the sheet's atoms about its way.", "cell": [[14.866, 8.583, 0.0], [-14.866, 8.583, 0.0], [0.0, 0.0, 17.0]], "empty": ["Mo 3.23 -0.29 0.00", "Se 4.89 -0.98 1.68", "Se 4.89 -0.98 -1.68", "Se -2.96 1.71 1.56", "Se -2.96 1.71 -1.56", "Mo -1.33 2.95 0.00", "Se -1.60 4.72 1.68", "Se -1.60 4.72 -1.68", "Mo 1.36 2.97 0.00", "Se 2.98 1.72 1.58", "Se 2.98 1.72 -1.58", "Se 1.60 4.74 1.69", "Se 1.60 4.74 -1.69", "Mo 4.81 2.80 0.00", "Mo -1.89 -2.66 0.00", "Se 0.00 -3.44 1.58", "Se 0.00 -3.44 -1.58", "Mo 1.86 -2.65 0.00", "Se 3.29 -3.75 1.69", "Se 3.29 -3.75 -1.68", "Se -3.30 -3.76 1.69", "Se -4.89 -0.98 1.68", "Se -4.89 -0.98 -1.68", "Mo -3.22 -0.32 0.00"], "landing_from_above": ["Mo 0.00 0.00 0.59", "Mo 2.87 -0.20 0.00", "Se 4.71 -0.83 1.61", "Se 4.74 -0.90 -1.65", "Se -1.89 1.09 1.94", "Se -3.02 1.75 -1.57", "Mo -1.26 2.59 0.00", "Se -1.63 4.49 1.61", "Se -1.59 4.56 -1.65", "Mo 1.26 2.59 0.00", "Se 1.89 1.09 1.94", "Se 3.02 1.75 -1.57", "Se 1.63 4.49 1.61", "Se 1.59 4.56 -1.65", "Mo 4.95 2.86 -0.07", "Mo -1.61 -2.38 0.00", "Se 0.00 -2.18 1.94", "Se 0.00 -3.49 -1.57", "Mo 1.61 -2.38 0.00", "Se 3.07 -3.66 1.61", "Se 3.15 -3.66 -1.65", "Se -3.07 -3.66 1.61", "Se -4.71 -0.83 1.61", "Se -4.74 -0.90 -1.65", "Mo -2.87 -0.20 0.00"], "deepest_minimum": ["Mo -0.36 -0.21 0.41", "Mo 2.75 -0.49 -0.03", "Se 4.73 -0.79 1.60", "Se 4.72 -0.79 -1.63", "Se -1.95 1.12 1.91", "Se -3.00 1.80 -1.58", "Mo -1.33 2.82 0.07", "Se -1.61 4.68 1.70", "Se -1.58 4.68 -1.66", "Mo 0.95 2.62 -0.03", "Se 1.62 0.93 1.77", "Se 1.04 0.60 -1.60", "Se 1.68 4.49 1.60", "Se 1.67 4.48 -1.63", "Mo 5.23 3.03 0.00", "Mo -1.62 -2.49 -0.04", "Se -0.01 -2.25 1.91", "Se 0.06 -3.50 -1.58", "Mo 1.78 -2.56 0.07", "Se 3.25 -3.73 1.70", "Se 3.26 -3.71 -1.65", "Se -3.12 -3.67 1.60", "Se -4.74 -0.86 1.60", "Se -4.78 -0.90 -1.69", "Mo -2.97 -0.16 -0.04"], "top_of_the_path": ["Mo 0.43 0.66 0.43", "Mo 3.10 -0.35 0.02", "Se 4.84 -0.97 1.68", "Se 4.84 -0.95 -1.69", "Se -1.61 0.88 1.87", "Se -2.90 1.66 -1.52", "Mo -1.23 2.70 0.01", "Se -1.63 4.57 1.64", "Se -1.60 4.63 -1.64", "Mo 1.40 2.93 0.00", "Se 2.39 1.36 1.80", "Se 2.97 1.70 -1.55", "Se 1.60 4.74 1.68", "Se 1.57 4.75 -1.72", "Mo 4.79 2.81 -0.04", "Mo -1.85 -2.54 -0.02", "Se -0.01 -3.34 1.59", "Se -0.04 -3.38 -1.64", "Mo 1.79 -2.53 -0.04", "Se 3.24 -3.70 1.63", "Se 3.24 -3.71 -1.68", "Se -3.27 -3.69 1.67", "Se -4.80 -0.87 1.66", "Se -4.80 -0.93 -1.64", "Mo -2.96 -0.35 0.05"]}, "run_times": ["relaxation with r²SCAN+rVV10 in our DFT code (3 atoms): 7 s on 8 vCPUs (AMD EPYC).", "starting structures, relaxed by the learned potential PET-MAD-S 1.6 (74 atoms): 54 s on 4 vCPUs (AMD EPYC).", "r²SCAN+rVV10 relaxations in our DFT code, with searches for lower electronic states, 35 runs (74 to 75 atoms): 500 to 4,101 s each on 16 vCPUs (AMD EPYC, Intel Xeon).", "a search for resting places and paths, by the learned potential PET-MAD-S 1.6 (75 atoms): 1,074 s on 8 vCPUs (AMD EPYC).", "r²SCAN+rVV10 climbing elastic band in our DFT code, with a search for lower electronic states at its top, 11 runs (75 atoms): 512 to 5,055 s each on 16 vCPUs (AMD EPYC, Intel Xeon).", "single points in our DFT code, with searches for lower electronic states, by r²SCAN+rVV10, rev-vdW-DF2, RPBE, 6 runs (1 to 75 atoms): 29 to 2,092 s each on 16 vCPUs (AMD EPYC, Intel Xeon).", "HSE06+rVV10 single point in our DFT code, started from r²SCAN+rVV10's, with searches for lower electronic states, 4 runs (1 to 75 atoms): 16 to 139 s each on one H200.", "single points in our DFT code, with searches for lower electronic states, by r²SCAN+rVV10 (74 atoms): 1,030 s on 16 vCPUs (AMD EPYC).", "HSE06+rVV10 single point in our DFT code, started from r²SCAN+rVV10's, with searches for lower electronic states (74 atoms): 257 s on one H100.", "r²SCAN+rVV10 relaxation of the solid metal in our DFT code (1 atoms): 9 s on 8 vCPUs (AMD EPYC)."]}